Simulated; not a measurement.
{"formula": "Mg2Rh3P", "space_group": "R-3m", "property": "Bader charges", "method": {"name": "r²SCAN, with Bader's analysis of the density", "program": "our DFT code", "known_error": "In our tests on over 100 crystals, our DFT code's and VASP's mean charges of an element differed by 0.01 e in the median, and by about 0.3 e at most, in perchlorates, where our DFT code's match a calculation with all the electrons."}, "notes": ["A Bader charge is not an oxidation state: in a salt it's usually smaller, and in an alloy it also counts how the atoms share the space.", "Our own script averages the atoms' charges, and gives any maximum of the density on a bond between two like atoms of a non-metal or metalloid to those atoms.", "Electrons between the atoms, as in an electride, count as an atom's unless the density has a maximum there."], "structure": {"cell": {"a": 5.375, "c": 10.75}, "sites": [["Mg", "6c", 0, 0, 0.3736], ["Rh", "9d", 0.5, 0, 0.5], ["P", "3a", 0, 0, 0]], "relaxed_in": "r²SCAN", "starting_structure": "a calculated one from the Alexandria database"}, "values": {"mean_charges_e": {"Mg": 1.6, "Rh": -0.96, "P": -0.34}, "mean_basin_volumes_Å3": {"Mg": 5.8, "Rh": 21.0, "P": 14.9}}, "ground_state": {"method": "r²SCAN", "program": "our DFT code", "energy_above_hull_meV_per_atom": 47, "magnetic_order": "none"}, "run_times": {"this_property": ["Our DFT code, r²SCAN single point with Bader charges (6 atoms, 11×11×11 k-mesh): 21 s on 4 vCPUs (AMD EPYC)."]}}